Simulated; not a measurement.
{"formula": "Cs2Pu2O7", "space_group": "C2/m", "property": "magnetic ground state among collinear orders", "method": {"name": "r²SCAN+U (U = 1 eV on Pu)", "program": "dft", "known_error": "Our tests don't give its error for the magnetic order of a compound of Np or Pu, and it can choose the wrong order, or give one to a crystal that really has none."}, "notes": ["The moments are spins alone, and a site's is that within a sphere whose radius is about 0.4 of its atom's shortest bond.", "A label such as O2 counts that element's sites, in the structure's order.", "The values with spin–orbit coupling rest on a further run, with no atom moved and the spins started along c. All the others leave it out. A small change in an actinide's spin doesn't show that the coupling matters little.", "The moments on plutonium are the spins alone, without the orbital moment, which opposes the spin and is usually as large or larger. The real moments on plutonium, and their order, may be quite different, or they may vanish.", "With spin–orbit coupling a gap in r²SCAN+U is usually too narrow, so it needn't be nearer the real one than the gap without."], "caution": "Some of these results are doubtful; see the notes after them.", "values": {"magnetic_order": "antiferromagnetic", "kind_of_order_is_decided_in_this_method": true, "net_moment_μB_per_formula_unit": 0.0, "site_moments_μB": {"Pu": [1.75, -1.75], "O2": [0.11, -0.11], "O3": [0.11, -0.11], "O4": [0.06, -0.06]}, "with_spin_orbit": {"sizes_of_spin_moments_μB": {"Pu": 1.63}}, "without_it_on_the_same_k_points": {"sizes_of_spin_moments_μB": {"Pu": 1.75}}, "list_of_orders": [{"order": "the ground state's order (spins opposed in none of the Pu–Pu pairs at 3.56 Å, all at 4.36 Å, none at 4.40 Å, all at 6.73 Å and none at 7.14 Å)", "energy_meV_per_magnetic_atom": -2.7}, {"order": "spins opposed in none of the Pu–Pu pairs at 3.56 Å, all at 4.36 Å, none at 4.40 Å, none at 6.73 Å and all at 7.14 Å", "energy_meV_per_magnetic_atom": -2.6}, {"order": "spins opposed in none of the Pu–Pu pairs at 3.56 Å, none at 4.36 Å, none at 4.40 Å, all at 6.73 Å and all at 7.14 Å", "energy_meV_per_magnetic_atom": 0.0}, {"order": "parallel spins", "energy_meV_per_magnetic_atom": 0}, {"order": "spins opposed in half of the Pu–Pu pairs at 3.56 Å, all at 4.36 Å, all at 4.40 Å, all at 6.73 Å and all at 7.14 Å", "energy_meV_per_magnetic_atom": 8.5}]}, "structure": {"cell": {"a": 14.324, "b": 4.4, "c": 7.353, "beta": 114.25}, "sites": [["Cs", "4i", 0.4057, 0, 0.6135], ["Pu", "4i", 0.1505, 0, 0.992], ["O", "2a", 0, 0, 0], ["O", "4i", 0.0926, 0, 0.7221], ["O", "4i", 0.2059, 0, 0.2615], ["O", "4i", 0.3127, 0, 0.0033]], "relaxed_in": "r²SCAN+U (U = 1 eV on Pu)", "starting_structure": "a guess, made by putting other elements into another crystal's structure, and relaxing or resizing it with learned potentials"}, "ground_state": {"method": "r²SCAN+U", "program": "dft", "energy_above_hull_meV_per_atom": 0}, "notes_on_the_results": {"notes": ["By their coarse meshes of k-points, the list's energies can be several meV off.", "Spins are parallel out to 3.56 Å, and opposed in all of the Pu–Pu pairs at 4.36 Å and in none at 4.40 Å. The spins form (100) layers 2.6 to 3.9 Å apart, two up and two down. The pairs that O bridges at over 140° are Pu–O–Pu at 4.36 Å (180°), all opposed; and Pu–O–Pu at 4.40 Å (154°), all parallel.", "This is the lowest state found from 17 collinear starts. The list's distances and energies, per Pu, are from rougher runs with fewer k-points, on the structure relaxed from parallel spins. With the two compared states relaxed and with the full k-points, this state lies 2.7 meV per Pu below parallel spins. The list leaves out further states, from +8.6 up.", "An order of the f orbitals strains the crystal by up to 0.4% and shifts atoms by up to 0.03 Å, which is averaged out in the structure that is given.", "The electrons with a U may settle in several states, and this is the lowest that a search found in this cell. The orbitals with a U have less symmetry than the starting structure, and the atoms were free to follow. A run that starts from free atoms' orbitals, with high parallel spins, ends instead in a metal. That lies 31 meV per atom above the lowest state that a search of the orbitals finds, with both on a starting guess that a learned potential had relaxed and DFT hadn't."]}}